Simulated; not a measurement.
{"formula": "Ca3Pd7Si4", "space_group": "C2/m", "property": "orbital make-up of the electronic states", "method": {"name": "r²SCAN, with Löwdin's projections of the states", "program": "our DFT code", "known_error": "In our tests on 61 crystals, our DFT code and VASP agreed within 0.05 eV on a centre and 1 point on a share nine times in ten, but another choice of orbitals often changes a share by 10 to 60% of itself, and typically moves a centre by 0.1 eV, or by 0.3 for an early metal's d and 0.7 for a metal's p."}, "notes": ["Our DFT code projects the states on free atoms' orbitals, made orthogonal by Löwdin's method, and our own script averages over energy, so counts and shares are approximate.", "A shell's centre is the mean energy of the middle 80% of its filled states, over all its element's atoms, and its marks are the means around their 10% and 90% points. Its count includes its share of the bonds, so a formally empty shell has one too.", "Energies are from the Fermi level, and states are counted down to −12 eV, or −17 for Si 3p. A shell may have gaps between its marks, so its centre is a mean and needn't be a level. Weight in a distant band can pull a mark far out, and the centre too.", "Densities of states are of both spins, and are converged to about 5%, except beside narrow peaks and in dips. Those at the Fermi level are averaged over about 0.1 eV, so beside a steep edge they take in its tail.", "The rest of the states lies in shells that aren't named, such as most elements' outer s, or in no orbital, as between the atoms. Most metals' empty p shells aren't projected on, so their neighbours' counts and shares take in part of that weight.", "The empty d shell of Ca is projected on for the shares, and not for the counts.", "The d shell of Ca is wide enough to take in part of the neighbours' states, so its weight at the Fermi level can be too high."], "structure": {"cell": {"a": 15.56, "b": 4.028, "c": 9.395, "beta": 125.49}, "sites": [["Ca", "2a", 0, 0, 0], ["Ca", "4i", 0.3309, 0, 0.3362], ["Pd", "2c", 0, 0, 0.5], ["Pd", "4i", 0.1702, 0, 0.4193], ["Pd", "4i", 0.3038, 0, 0.958], ["Pd", "4i", 0.4944, 0, 0.7307], ["Si", "4i", 0.1124, 0, 0.8322], ["Si", "4i", 0.3343, 0, 0.7245]], "relaxed_in": "r²SCAN", "starting_structure": "a calculated one from the Alexandria database"}, "values": {"filled_shells": {"Pd 4d": {"electrons_per_atom": 9.4, "centre_eV": -3.6, "lower_mark_eV": -5.2, "upper_mark_eV": -2.0}, "Si 3p": {"electrons_per_atom": 3.1, "centre_eV": -3.41, "lower_mark_eV": -5.6, "upper_mark_eV": -0.5}}, "states_at_the_fermi_level_per_eV_per_atom": 0.43, "mean_states_per_eV_per_atom_in_ranges_from_the_fermi_level": {"−1.5 to 0 eV": 0.39, "−0.3 to 0 eV": 0.45, "0 to 0.3 eV": 0.46, "0 to 1.5 eV": 0.43}, "shares_at_the_fermi_level_percent": {"Si 3p": 41, "Pd 4d": 28, "Ca 3d": 15, "the rest": 16}, "states_at_the_fermi_level_per_eV_per_atom_of_its_element": {"Ca 3d": 0.3, "Pd 4d": 0.24, "Si 3p": 0.63}}, "ground_state": {"method": "r²SCAN", "program": "our DFT code", "energy_above_hull_meV_per_atom": 42, "magnetic_order": "none"}, "notes_on_the_results": {"notes": ["Within 1.5 eV of the Fermi level the density of states, per eV and atom and averaged over about 0.1 eV, is highest (0.53) at +0.95 eV. Within 1.5 eV of the Fermi level it is lowest (0.25) at −0.80 eV."]}, "run_times": {"this_property": ["Our DFT code, r²SCAN single point with density of states, 2 runs (14 atoms, 10×10×10 k-mesh, 18×18×18 k-mesh for the density of states): 3.2 to 3.5 min each on 16 vCPUs (AMD EPYC).", "Of these, the runs added for the analysis of the shells (methods run: r²SCAN) used 57 vCPU-minutes.", "Of these, the runs added for the analysis of the Fermi level (methods run: r²SCAN) used 51 vCPU-minutes.", "A calculation may also rest on runs that weren't added for it."]}}